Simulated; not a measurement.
{"formula": "Mg3IrSi3", "space_group": "C2/m", "property": "plasma frequency and Fermi velocity", "method": {"name": "r²SCAN", "program": "The DFT code and BoltzTraP2 26.3.1", "known_error": "In our tests on 28 metals, its plasma frequencies missed the measured ones by 13% in the median and were mostly too high, most of all in the magnets Fe and FeSn, at 1.7 and 2.6 times the measured."}, "notes": ["BoltzTraP2 interpolated the bands from 614 irreducible k-points. The sums over the Fermi surface are at 300 K, without spin–orbit coupling. The plasma frequency is Drude's, unscreened. All electrons are taken to have one mean free path λ, which isn't calculated. Correlations that make electrons heavier are left out."], "values": {"plasma_frequency_eV": 4.01, "rms_fermi_velocity_1e5_m_per_s": 6.23, "resistivity_times_mean_free_path_1e-16_ohm_m2": 21.1, "lowest_plasma_frequency_eV": 2.88, "highest_plasma_frequency_eV": 5.48, "resistivity_times_mean_free_path_along_best_axis_1e-16_ohm_m2": 12.4, "resistivity_times_mean_free_path_along_worst_axis_1e-16_ohm_m2": 34.1}, "structure": {"cell": {"a": 9.593, "b": 4.049, "c": 13.198, "beta": 108.74}, "sites": [["Mg", "4i", 0.0259, 0, 0.3786], ["Mg", "4i", 0.1045, 0, 0.9153], ["Mg", "4i", 0.2509, 0, 0.2388], ["Ir", "4i", 0.2557, 0, 0.6091], ["Si", "4i", 0.3667, 0, 0.4645], ["Si", "4i", 0.3923, 0, 0.9251], ["Si", "4i", 0.4635, 0, 0.7686]], "relaxed_in": "r²SCAN", "starting_structure": "a calculated one from the Alexandria database"}, "ground_state": {"method": "r²SCAN", "program": "dft", "energy_above_hull_meV_per_atom": 48, "magnetic_order": "none"}, "notes_on_the_results": {"notes": ["The plasma frequency is 5.48 eV along b, 3.14 at 5° from [101] and 2.88 at 14° from [10−1], with a root mean square of 4.01. On their own k-mesh, these sums have 0.27 states per eV and atom at the Fermi level.", "The resistivity times λ is 12.4 × 10⁻¹⁶ Ω m² along b, 30.8 at 2° from [101] and 34.1 at 16° from [10−1], with a harmonic mean of 21.1."]}, "run_times": {"this_property": ["r²SCAN single point with band energies, 5 runs (14 atoms, 200 k-points): from 10 s (bands at 82 k-points) to 23 s (bands at 320 k-points) on 16 vCPUs (AMD EPYC), summing to 75 s.", "BoltzTraP2, band interpolation and Boltzmann transport, 3 runs (14 atoms, 7 bands): from 4 s (82 irreducible k-points) to 5 s (614 irreducible k-points) on 4 vCPUs (AMD EPYC), summing to 13 s.", "Together these used 21 vCPU-minutes."]}}